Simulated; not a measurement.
{"formula": "AuNpN", "space_group": "P4/nmm", "property": "magnetic ground state among collinear orders", "method": {"name": "r²SCAN", "program": "dft", "known_error": "On compounds of Ce, Yb and the actinides in our tests, it told rightly whether a magnet has a net moment or is an antiferromagnet in 29 of 41, and gave moments to 30 of 43 that have no magnetic order."}, "notes": ["The moments are spins alone, and a site's is that within a sphere whose radius is about 0.4 of its atom's shortest bond.", "The values with spin–orbit coupling rest on a further run, with no atom moved and the spins started along c. All the others leave it out. A small change in an actinide's spin doesn't show that the coupling matters little.", "The polarisation is averaged over about 0.1 eV.", "A partly filled 5f shell has several states in r²SCAN, and a calculation can end in one that is up to 0.1 eV per atom above the lowest, with another gap and another ranking of the magnetic orders. In our tests, r²SCAN's volumes for metals with moments on uranium, plutonium or americium ran from 6% too small to 15% too large.", "The moments on neptunium are the spins alone, without the orbital moment, which opposes the spin and is usually as large or larger. The real moments on neptunium, and their order, may be quite different, and in many such metals they vanish.", "The fillings of the 5f orbitals in these states weren't compared, so some of the difference between them may not be a coupling of the spins.", "DFT can miss strong correlation in the 5f bands of neptunium, so the real states at the Fermi level may be quite different.", "r²SCAN can give a metal moments that are too large, or that the real one lacks, and can choose the wrong order."], "caution": "Some of these results are doubtful; see the notes after them.", "values": {"magnetic_order": "ferromagnetic", "kind_of_order_is_decided_in_this_method": true, "net_moment_μB_per_formula_unit": 2.97, "magnetisation_T": 0.64, "site_moments_μB": {"Au": -0.04, "Np": 2.63, "N": -0.21}, "spin_polarisation_at_fermi_level_percent": 89, "with_spin_orbit": {"sizes_of_spin_moments_μB": {"Np": 2.45, "N": 0.18}, "net_spin_moment_μB_per_formula_unit": 2.79}, "without_it_on_the_same_k_points": {"sizes_of_spin_moments_μB": {"Np": 2.63, "N": 0.21}, "net_spin_moment_μB_per_formula_unit": 2.97}, "list_of_orders": [{"order": "parallel spins", "energy_meV_per_magnetic_atom": 0}, {"order": "spins opposed in 1/4 of the Np–Np pairs at 3.53 Å, half at 3.90 Å and none at 7.15 Å", "energy_meV_per_magnetic_atom": 94}, {"order": "spins opposed in half of the Np–Np pairs at 3.53 Å, half at 3.90 Å and all at 7.15 Å", "energy_meV_per_magnetic_atom": 96}, {"order": "spins opposed in half of the Np–Np pairs at 3.53 Å, half at 3.90 Å and none at 7.15 Å", "energy_meV_per_magnetic_atom": 123}, {"order": "spins opposed in all of the Np–Np pairs at 3.53 Å, none at 3.90 Å and all at 7.15 Å", "energy_meV_per_magnetic_atom": 384}]}, "structure": {"origin_choice": 2, "cell": {"a": 3.903, "c": 7.151}, "sites": [["Au", "2c", 0.25, 0.25, 0.4167], ["Np", "2c", 0.25, 0.25, 0.8458], ["N", "2a", 0.75, 0.25, 0]], "relaxed_in": "r²SCAN", "starting_structure": "a calculated one from the Alexandria database"}, "ground_state": {"method": "r²SCAN", "program": "dft", "energy_above_hull_meV_per_atom": 0}, "notes_on_the_results": {"notes": ["By their coarse meshes of k-points, the list's energies can be several meV off.", "This is the lowest state found from ten collinear starts. The list's distances and energies, per Np, are from rougher runs with fewer k-points, on the structure relaxed from parallel spins. With the two compared states relaxed and with the full k-points, the best other state (spins opposed in half of the pairs at 3.53 Å, half at 3.90 Å and all at 7.15 Å) lies 85 meV per Np higher. The list leaves out further states, from +169 up."]}}